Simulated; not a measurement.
{"fragment": "Al(CH3CH(CH2)CH3)2", "formula": "AlC8H18", "abbreviations": {"CH3CH(CH2)CH3": "isobutyl, C4H9"}, "face": "Ni₂Al₃(10-11)", "about": "Part of a network of reactions for the thermal atomic layer deposition of Ni2Al3 on itself. The slab was cut from the crystal at rev-vdW-DF2's lattice (a = 4.023, c = 4.895 Å), and is 8.5 Å thick, with its lowest 56% of atoms held and Al outermost. In rev-vdW-DF2 it had the lowest surface energy of 27 endings of 9 low-index faces that aren't polar, each in its smallest cell, at chemical potentials midway between those of the film's equilibria with its two neighbouring solids. In rev-vdW-DF2's tests of this slab with Cl, CO and an adatom, a finer k-mesh than the energies' moved an energy of adsorption by up to 0.01 eV (0.9%), a wider cell (where the site was the same) by 0.01 eV (0.9%), and more held layers by 0.04 eV (2.9%), where the percentages are of those energies' mean size.", "method": "Plane-wave PAW DFT. rev-vdW-DF2 made the structures and vibrations, from starts that learned potentials proposed, and r²SCAN+rVV10, optB88-vdW and RPBE are single points on those structures. optB88-vdW is close kin to rev-vdW-DF2, so their agreement shows little, and RPBE has no dispersion, so it binds large fragments too weakly. A star marks what is adsorbed. Each fragment is alone in its cell on a clean face, where a film that grows is crowded and rough. Energies are electronic, with no zero-point energy unless they say so. The slab is Al60Ni30, with its lowest 50 atoms held, in a cell of 1.21 nm² by 27.5 Å, with a dipole correction. Its k-mesh is 2×2 shifted for structures and 3×3 for energies, which are extrapolated from a Gaussian smearing of 0.2 eV. Each energy had a search for lower electronic states. rev-vdW-DF2's also tested for a magnet, and the other methods have spin only where it found one. Free molecules and solids were relaxed in rev-vdW-DF2 too, in cells and meshes of their own, and each method has one cutoff for them and the slab. Atoms count as bonded within 1.22 times the sum of their covalent radii plus 0.1 Å, and hollows of different stacking aren't told apart. Wavenumbers are with the slab held still, so by the reduced mass the stretch of a bond to one of its atoms is too low, by up to about half where that atom is much the lighter.", "search": "The learned potential PET-MAD relaxed 112 starts, which were made by docking it at random sites. It then tried 96 changes to the lowest. Another learned potential relaxed 144 more starts. DFT relaxed 5 of the proposed structures.", "known_errors": ["Against 9 binding energies of H, O and small molecules on Ru, Rh and Ir, derived from measurements, the mean absolute error was 0.33 eV (29% of the mean size) in rev-vdW-DF2, 0.49 (43%) in r²SCAN+rVV10, 0.33 (29%) in optB88-vdW and 0.29 (25%) in RPBE. In rev-vdW-DF2, all of them were too strong. RPBE's error is mostly that of NH₃ and two alkanes, which it binds too weakly or not at all. In rev-vdW-DF2, 7 differences between them of over 0.2 eV (0.61 on average) were 25% off, and 100% had the right sign. So rev-vdW-DF2 missed our pass mark (0.2 eV and 25%, with differences under 50% off and 85% right in sign). Trends between faces are barely tested. No measured case had a halogen, a precursor or a large ligand, or was on Mo or a compound.", "In all 26 whole reactions that were checked against tabulated enthalpies (of metal halides, carbonyls and RuO₄), all four methods put the way from the gaseous precursor to the film too far uphill, by a mean 1.6 to 1.9 eV a molecule (47% to 57% of the mean size). Their spread doesn't show this error, and how it's shared among the steps is unknown.", "A random 75 early fragments were searched again, about three times as hard and from another seed. In rev-vdW-DF2 that found a state over 0.1 eV lower (3% of a mean formation energy) in 6 of them, by at most 0.8 eV. The larger ones among them had had about 50 to 65 starts on PET-MAD, where later ones have 112."], "first_starts_that_became_something_else_on_PET-MAD": {"Al(CH3CH(CH2)CH3)* + CH3CH(CH2)CH3*": 1}, "formation_energy_eV": {"reaction": "Al(solid) + 8 CH4(g) → Al(CH3CH(CH2)CH3)2* + 7 H2(g)", "rev-vdW-DF2": 3.91, "r²SCAN+rVV10": 4.45, "optB88-vdW": 3.69, "RPBE": 6.21, "range": "2.52 eV, 55% of their mean size (0.76 eV without RPBE)", "signs": "agree"}, "in_rev-vdW-DF2": {"bonded": "Al to 4 Al; C to 1 Al", "bonds_to_the_slab_Å": {"Al1–Al(s)": [2.65, 2.69, 2.72, 2.78], "C2–Al(s)": [2.28]}, "own_bonds_Å": {"Al1–C2": 2.17, "C2–C5": 1.54, "C5–C7": 1.53, "C5–C11": 1.53, "Al1–C15": 2.0, "C15–C18": 1.54, "C18–C20": 1.53, "C18–C24": 1.53}, "bader_charge_e": -0.45, "bader_charges_e": {"Al1": 1.19, "C2": -0.85, "C5": 0.08, "C7": 0.02, "C11": 0.01, "C15": -0.64, "C18": 0.08, "C20": 0.01, "C24": 0.03}, "work_function_eV": {"clean": 3.87, "with_it": 3.65}, "largest_move_of_a_slab_atom_Å": 0.29, "wavenumbers_cm-1": "27 37 48 56 63 68 99 104 129 152 190 195 213 237 243 266 279 289 346 367 375 397 419 506 523 619 630 799 800 890 892 919 932 934 939 969 992 1036 1050 1131 1141 1151 1155 1176 1179 1265 1289 1292 1295 1339 1343 1349 1359 1366 1389 1425 1427 1433 1434 1444 1444 1449 1449 2760 2770 2775 2869 2893 2900 2911 2917 2920 2941 2958 2975 2976 2980 2984 2989 2996 2997", "poses_and_their_eV_above_it_on_the_structures_mesh": [["Al to 4 Al; C to 1 Al", 0.0], ["Al to 4 Al; C to 1 Al", 0.02], ["Al to 4 Al; C to 1 Al", 0.07]], "structure_Å": "Al1 0.00 0.00 1.96; C2 1.16 1.77 2.42; H3 1.53 1.11 3.23; H4 2.14 2.10 2.00; C5 0.45 2.99 3.03; H6 0.05 3.60 2.19; C7 1.44 3.87 3.80; H8 2.28 4.18 3.16; H9 0.94 4.78 4.18; H10 1.85 3.32 4.66; C11 -0.75 2.60 3.90; H12 -1.49 2.01 3.34; H13 -1.26 3.50 4.28; H14 -0.42 2.01 4.77; C15 -0.19 -1.09 3.62; H16 0.84 -1.36 3.93; H17 -0.61 -0.48 4.45; C18 -1.04 -2.36 3.44; H19 -0.77 -2.82 2.46; C20 -2.53 -2.03 3.39; H21 -3.14 -2.93 3.19; H22 -2.76 -1.28 2.61; H23 -2.87 -1.61 4.35; C24 -0.75 -3.41 4.51; H25 0.31 -3.70 4.51; H26 -1.35 -4.33 4.35; H27 -1.00 -3.02 5.51; Al(s) 1.73 -1.06 0.06; Al(s) -1.70 0.96 0.11; Al(s) 1.05 1.63 0.14; Al(s) -0.90 -1.61 -0.05"}, "run_times": ["a search for a fragment's poses with the learned potential PET-MAD (117 atoms): 1,118 s on 16 vCPUs (AMD EPYC).", "relaxations with a learned potential, and not DFT (117 atoms): 42 s on one shared H100.", "rev-vdW-DF2 relaxation of a slab, 6 runs (90 to 117 atoms): 31 to 726 s each on 16 vCPUs (AMD EPYC, Intel Xeon).", "rev-vdW-DF2 single point on a slab, with a search for lower electronic states, 3 runs (90 to 117 atoms): 22 to 587 s each on 16 vCPUs (AMD EPYC, Intel Xeon).", "r²SCAN+rVV10 single point on a slab, with a search for lower electronic states, 2 runs (90 to 117 atoms): 209 to 331 s each on 16 vCPUs (Intel Xeon).", "optB88-vdW single point on a slab, with a search for lower electronic states, 2 runs (90 to 117 atoms): 123 to 126 s each on 16 vCPUs (Intel Xeon).", "RPBE single point on a slab, with a search for lower electronic states, 2 runs (90 to 117 atoms): 38 to 205 s each on 16 vCPUs (AMD EPYC, Intel Xeon).", "rev-vdW-DF2 force constants of an adsorbate by finite differences in the DFT code, 5 runs (117 atoms): 539 to 1,035 s each on 16 vCPUs (AMD EPYC, Intel Xeon)."]}